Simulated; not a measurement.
{"formula": "Zr5Sn3S", "space_group": "P6_3/mcm", "property": "surface energy and work function", "of": {"face": "(0 0 0 1)", "terminations": ["Zr2S, with Zr3Sn3 at 1.50 Å beneath it as cut", "Zr3Sn3, with Zr2S at 1.50 Å beneath it as cut"]}, "method": {"name": "r²SCAN on a slab", "program": "dft", "known_error": "In our r²SCAN tests, work functions were 0.2 eV too low on average and up to 0.7 (37 faces of 16 crystals), and five elements' mean surface energies within 21% of measurement; compounds' are untested."}, "notes": ["The surface stress is rough: in our test on one face of a metal, it went from 0.8 to 1.9 N/m with the mesh and the thickness.", "The slab's two sides differ, so its energy and stress are their means, and any pair of numbers is in the order of the terminations.", "The slab is bare and stoichiometric. A learned potential (PET-OMat) chose its cut and starting positions, from which r²SCAN relaxed it, with its middle held. A reconstruction may have been missed, and no other thickness was tried.", "The values leave out spin–orbit coupling."], "structure": {"cell": {"a": 8.556, "c": 5.989}, "sites": [["Zr", "4d", "1/3", "2/3", 0], ["Zr", "6g", 0.2522, 0, 0.25], ["Sn", "6g", 0.6004, 0, 0.25], ["S", "2b", 0, 0, 0]], "relaxed_in": "r²SCAN", "starting_structure": "a calculated one from the Materials Project", "slab": {"atoms": 36, "thickness_A": 12.0, "surface_cell": {"a": 8.56, "b": 8.56, "gamma": 120.0}}}, "values": {"mean_surface_energy_J_per_m2": 1.56, "work_function_eV": [2.92, 3.91], "mean_tensile_surface_stress_averaged_over_directions_N_per_m": 1.1, "outer_atoms_move_out_from_slab_middle_A": [{"Zr": -0.16, "S": 0.09}, {"Zr": -0.26, "Sn": 0.06}]}, "ground_state": {"method": "r²SCAN", "program": "dft", "energy_above_hull_meV_per_atom": 0, "magnetic_order": "none"}, "notes_on_the_results": {"notes": ["The cut breaks 22.1 Zr–Zr (2.99 to 3.69 Å), 18.9 Zr–Sn (3.01 to 3.25 Å) and 4.7 Zr–S (2.63 Å) bonds per nm², besides 4.7 Sn–Sn (3.45 Å) contacts, for the two new faces together.", "Another cut of this face gives 1.51 J/m².", "Another cut of this face gives 1.52 J/m², as the mean of its two sides."]}, "run_times": {"this_property": ["The learned potential PET-OMat, first guess at the structure, which DFT may not use (18 atoms): 9 s on 4 vCPUs (Intel Xeon).", "The learned potential PET-OMat, screening and relaxations of candidate slabs, 3 runs (at most 112 atoms): from 51 s (1 face) to 4.3 min (11 faces) on 16 vCPUs (AMD EPYC), summing to 6.4 min.", "r²SCAN relaxation in a fixed cell, 3 runs (cell with vacuum, 6 steps): from 4 s (36 atoms, 35 k-points) to 7 s (90 atoms, 12 k-points) on one H100 GPU, summing to 18 s.", "r²SCAN relaxation in a fixed cell (36 atoms, 25 k-points, cell with vacuum, 5 steps): 25 s on 16 vCPUs (AMD EPYC).", "r²SCAN single point, 5 runs: from 37 s (36 atoms, 70 k-points, cell with vacuum) to 2.5 min (90 atoms, 24 k-points, cell with vacuum) on 16 vCPUs (AMD EPYC), summing to 7.2 min.", "r²SCAN single point, 3 runs: from 31 s (18 atoms, 539 k-points) to 1.8 min (18 atoms, 630 k-points) on 4 vCPUs, summing to 3.9 min.", "r²SCAN relaxation in a fixed cell (36 atoms, 25 k-points, cell with vacuum, 5 steps): 33 s on 16 vCPUs (AMD EPYC).", "r²SCAN single point (36 atoms, 49 k-points, cell with vacuum): 34 s on 16 vCPUs (AMD EPYC).", "Together these used 4.3 vCPU-hours and 18 s of an H100.", "These runs were for 5 cuts of its faces together."]}}